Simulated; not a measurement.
{"formula": "MnCoCuGa", "space_group": "F-43m", "property": "magnetocrystalline anisotropy and orbital moments", "method": {"name": "r²SCAN with spin–orbit coupling, by second variation with a local stand-in for r²SCAN's exchange–correlation kernel in the spins' response", "program": "dft", "known_error": "We haven't tested its orbital moments against measurements."}, "notes": ["Orbital moments are means over a site's atoms, within atomic spheres, in second variation, and positive where parallel to the atom's spin.", "The finest k-mesh has 729 points, with 41 empty bands and a smearing of 0.1 eV.", "The remaining notes are on the crystal's structure and ground state.", "r²SCAN puts the magnetic metals Cr, Fe and Co too low in energy beside many of their compounds, so one that has been made can seem unstable, most of all where that element is among its competing phases.", "r²SCAN can give a metal moments that are too large, or that the real one lacks, and can choose the wrong order."], "values": {"anisotropy_constant_MJ_per_m3": null, "spin_magnetisation_T": 1.24, "orbital_moments_μB": {"spins along a": {"Mn": 0.008, "Co": 0.054, "Cu": 0.007}}}, "structure": {"cell": {"a": 5.857}, "sites": [["Mn", "4a", 0, 0, 0], ["Co", "4c", 0.25, 0.25, 0.25], ["Cu", "4d", 0.75, 0.75, 0.75], ["Ga", "4b", 0.5, 0.5, 0.5]], "relaxed_in": "r²SCAN", "starting_structure": "a calculated one from the Open Quantum Materials Database"}, "ground_state": {"method": "r²SCAN", "program": "dft", "energy_above_hull_meV_per_atom": 34, "magnetic_order": "ferromagnetic"}, "notes_on_the_results": {"notes": ["Spin–orbit coupling is added to the collinear state by second variation. In r²SCAN the spin moments within atomic spheres are Mn 3.62, Co 1.62, Cu 0.12, Ga −0.04 μB.", "The crystal and its order are cubic, so to second order in the coupling no direction is favoured. The fourth-order constant that is left isn't calculated. In a metal it is usually some hundredths of a MJ/m³, but can be much more where an atom has a large orbital moment."]}, "run_times": {"this_property": ["r²SCAN single point with force-theorem magnetic anisotropy (4 atoms, 9×9×9 k-mesh, spin-polarised): 36 s on 4 vCPUs (Intel Xeon)."]}}